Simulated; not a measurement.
{"material": "amorphous SiO₂/largely crystalline HfO₂ with an oxide layer of 50% Nd and 50% P", "family": "dipole layers between amorphous silica and largely crystalline hafnia", "design": {"dopant": "Nd", "codopant": "P", "share": 50}, "added_cations_1e14_per_cm2": {"Nd": 3.63, "P": 3.63}, "method": "Learned potentials made this structure. NEP89 quenched the two films, and PET-MAD relaxed them, and then, with every mass set to 25 u, melted the middle of the stack at 5000 K, held it at 3200 K for 4.5 ps, cooled it to 1400 K in 9 ps and then to 100 K, and relaxed it. r²SCAN in our DFT code at 500 eV (PAW, Γ point, dipole correction) then relaxed it for up to 12 steps, towards 0.12 eV/Å. Atoms tagged 0 stayed where the potentials put them, and those tagged 2 moved as one body. The undoped stacks' and crystalline oxides' values were calculated beforehand in our DFT code, with the same PAW files. A threshold shift is the vacuum step of a blank, which is the same stack with a layer of HfO₂, less this stack's. The learned potential is poor for open 4f shells, so it melted La in place of Nd, and only the DFT relaxation tells the two apart. There Nd is trivalent, with its 4f electrons held in the core, so their levels are left out of the gap. In trials with P alone, no chain of bonds joined the silica to the hafnia in 3 of 16 cells. The shift of such a cell is that of two separate faces with the oxide between them, and not of a bonded gate stack.", "check_against_measurements": "This method missed its check: for six elements, differences between mean shifts were 0.32 V off, where 0.25 was allowed and predicting no change gives 0.44. That supports a large change's direction, and not its size. The other quantities are unchecked. No measured shift was compared for Nd. No measured shift was compared for P.", "limits": "There is no silicon channel, gate metal or fixed charge, and the layer was put at the interface by hand. The potentials have no explicit long-range electrostatics. PET-MAD's energies favour large dipoles more than r²SCAN's do, so it probably exaggerates differences between layers. The slab's free faces can set its gap. The melt's height is fixed by an assumed volume for each oxide, which the added thickness mostly repeats.", "note": "This is one small glass. Its step scatters from glass to glass by 0.6 to 1.2 V, depending on the layer, so only the mean of many is a prediction. A state's shares are as our DFT code divides it among the atoms, and another division would give other shares.", "caution": "Some of these results are doubtful; see the notes after them.", "zero_of_the_shifts": "The blank only adds HfO₂ to HfO₂, which should shift nothing, yet its vacuum step lies 0.26 ± 0.05 V from that of the stack with no layer, for an unknown cause. So the zero of these shifts is unsure by about that much, and those from the blank were mostly more negative than the measured ones.", "threshold_shift_of_all_cells_V": {"mean": -0.519, "standard_error": 0.081, "cells": 128, "mean_from_the_stack_with_no_layer": -0.254}, "r2SCAN": {"vacuum_step_hafnia_less_silica_eV": -1.779, "slab_gap_eV": 4.26, "highest_filled_state_shares": {"O": 0.95, "Si": 0.03, "Hf": 0.0, "P": 0.0, "Nd": 0.02}, "lowest_empty_state_shares": {"O": 0.39, "Si": 0.0, "Hf": 0.59, "P": 0.0, "Nd": 0.01}, "threshold_shift_V": 0.753, "largest_force_left_eV_per_angstrom": 0.052, "dopants": {"Nd": {"effective_coordination_number": 4.02, "oxygen_bond_angstrom": 2.297, "share_of_its_oxygens_on_Si": 0.35, "share_of_its_oxygens_on_Hf": 0.29}, "P": {"effective_coordination_number": 3.97, "oxygen_bond_angstrom": 1.54, "share_of_its_oxygens_on_Si": 0.06, "share_of_its_oxygens_on_Hf": 0.56}}, "Si_O_Si_bridges": 45, "oxygens_on_one_Si": 6, "O_O_bonds": 0}, "structure_from_the_learned_potentials": {"cell_angstrom": [10.5, 10.5, 30.0], "elements": "O Si O Si O O O O O O Si O Si O O O O Si O Si O O O Si O O Si O O O O Si Si Si O O Si O Si O O O O O O O Si Si Si O Si O Si Si O Si O O O O Si O Si Si O O O O O O Si O O Hf O O O O O O O Hf O O Hf O O Hf Hf Hf Hf O O O O O Hf O O O O O Hf O Hf Hf Hf O Hf O Hf Hf O O O Hf O Hf Hf O O O O Hf O O O O O O Hf O O Hf O O Hf O O Hf Hf O O O O O P O P Nd O Nd O O O O P O O P O O O Nd O O Nd O", "tags": "100011000101101101011011100110011111000111001110001001111000010000000100112112122211122211122211212112212121122112112112212212222112221121122211111111111111111111111111", "positions_angstrom": [[1.187, 1.259, 10.636], [8.499, 0.38, 6.484], [6.005, 5.307, 8.077], [9.253, 5.872, 7.019], [6.138, 8.332, 15.167], [6.752, 3.651, 10.15], [2.183, 1.842, 8.265], [8.112, 10.235, 7.927], [0.698, 2.908, 6.345], [6.195, 8.93, 9.222], [9.8, 2.844, 7.192], [9.529, 5.742, 10.649], [1.041, 2.193, 9.337], [5.594, 0.103, 7.458], [2.943, 3.568, 11.779], [8.609, 0.172, 11.236], [1.512, 9.627, 7.934], [6.189, 8.283, 10.679], [10.091, 1.973, 8.528], [8.968, 7.072, 9.951], [4.223, 4.033, 9.556], [7.318, 10.379, 5.472], [6.552, 0.928, 9.83], [2.854, 4.311, 10.33], [6.262, 9.592, 11.737], [7.854, 5.862, 6.187], [1.434, 7.113, 6.17], [8.742, 8.942, 13.142], [2.809, 8.415, 9.885], [1.994, 0.681, 5.904], [9.397, 4.352, 7.558], [9.513, 9.424, 11.803], [1.538, 0.765, 12.152], [1.737, 3.595, 12.851], [8.941, 5.798, 13.318], [2.746, 5.904, 10.504], [5.011, 2.874, 6.269], [5.503, 6.865, 5.969], [4.252, 7.87, 5.977], [7.46, 7.274, 10.636], [4.94, 5.39, 18.065], [0.324, 10.178, 12.477], [9.069, 6.907, 8.283], [4.816, 9.271, 5.261], [9.776, 8.38, 10.574], [1.453, 3.747, 9.686], [7.046, 3.406, 11.754], [2.5, 8.381, 8.325], [2.096, 2.129, 6.661], [8.59, 2.023, 6.462], [3.213, 7.342, 11.036], [5.71, 4.23, 5.688], [5.738, 3.947, 8.953], [9.51, 4.95, 12.089], [8.664, 3.563, 11.884], [7.03, 0.51, 11.316], [0.531, 4.496, 12.35], [1.685, 7.072, 7.79], [0.053, 6.23, 6.051], [9.991, 10.393, 6.178], [1.025, 9.971, 6.404], [6.268, 4.412, 12.689], [6.66, 10.376, 8.64], [6.28, 5.552, 6.476], [3.852, 8.416, 7.444], [5.303, 1.534, 5.387], [3.381, 3.003, 6.235], [5.571, 2.79, 7.814], [1.128, 8.597, 5.575], [2.951, 0.153, 12.512], [5.718, 0.02, 5.835], [2.946, 6.941, 5.484], [9.902, 10.003, 19.239], [7.936, 9.269, 19.347], [6.409, 9.186, 22.919], [1.422, 3.537, 16.971], [6.669, 3.522, 17.747], [6.406, 3.939, 22.92], [9.198, 4.143, 16.591], [8.159, 3.613, 24.731], [8.158, 8.864, 24.732], [4.656, 5.054, 23.214], [8.483, 7.601, 20.26], [1.126, 10.445, 21.132], [9.875, 1.202, 20.473], [9.907, 9.187, 22.916], [1.165, 1.171, 24.679], [8.157, 10.302, 23.206], [1.34, 1.888, 18.002], [3.249, 4.345, 17.616], [8.669, 3.651, 18.395], [9.91, 1.213, 22.725], [4.659, 1.171, 24.678], [2.905, 3.94, 22.921], [9.934, 5.141, 18.9], [9.846, 2.008, 18.419], [4.659, 10.301, 23.207], [3.204, 2.644, 18.633], [1.156, 3.611, 24.739], [0.889, 7.541, 20.466], [3.259, 8.224, 19.789], [6.408, 6.463, 22.729], [2.907, 7.717, 24.31], [8.123, 5.218, 21.154], [2.907, 2.464, 24.306], [2.752, 6.353, 20.522], [9.908, 2.467, 24.307], [2.286, 4.4, 14.148], [1.364, 9.203, 19.574], [1.153, 8.864, 24.733], [1.158, 5.052, 23.213], [9.922, 6.135, 20.633], [8.117, 0.005, 21.068], [2.91, 1.217, 22.719], [8.188, 2.509, 20.269], [3.138, 1.631, 20.566], [4.653, 3.611, 24.734], [6.455, 1.553, 20.668], [6.555, 6.412, 20.559], [9.911, 3.936, 22.92], [8.151, 1.174, 24.676], [1.182, 5.154, 21.169], [1.164, 6.424, 24.683], [1.156, 10.303, 23.205], [4.685, 5.691, 20.957], [2.912, 6.467, 22.726], [2.906, 9.192, 22.924], [9.907, 6.463, 22.729], [8.159, 6.423, 24.684], [5.14, 9.499, 17.13], [4.662, 9.567, 19.147], [6.406, 1.214, 22.72], [4.659, 8.861, 24.732], [6.409, 7.715, 24.311], [2.309, 5.627, 18.751], [2.396, 9.216, 15.457], [9.908, 7.719, 24.308], [4.827, 2.655, 20.709], [4.582, 0.082, 20.977], [6.406, 2.466, 24.304], [8.16, 5.053, 23.211], [4.658, 6.42, 24.688], [6.058, 8.232, 19.796], [10.399, 8.803, 15.6], [2.616, 7.73, 12.444], [2.778, 0.203, 18.968], [1.16, 9.34, 16.311], [2.562, 5.893, 16.047], [3.394, 5.171, 14.95], [0.226, 5.65, 16.708], [1.286, 8.529, 17.613], [6.808, 6.139, 14.027], [7.55, 8.772, 17.346], [0.896, 0.36, 16.612], [7.257, 5.628, 18.73], [7.074, 0.057, 15.702], [6.464, 9.282, 16.334], [4.162, 4.089, 15.725], [4.242, 6.126, 14.153], [6.346, 5.031, 17.603], [1.168, 2.202, 20.096], [6.697, 5.602, 16.259], [6.756, 1.816, 12.211], [9.152, 10.472, 14.699], [1.24, 2.07, 13.153], [4.886, 7.469, 11.188], [3.882, 8.963, 13.738], [6.425, 0.271, 19.113]]}, "structure_after_r2SCAN": {"cell_angstrom": [10.5, 10.5, 30.0], "elements": "O Si O Si O O O O O O Si O Si O O O O Si O Si O O O Si O O Si O O O O Si Si Si O O Si O Si O O O O O O O Si Si Si O Si O Si Si O Si O O O O Si O Si Si O O O O O O Si O O Hf O O O O O O O Hf O O Hf O O Hf Hf Hf Hf O O O O O Hf O O O O O Hf O Hf Hf Hf O Hf O Hf Hf O O O Hf O Hf Hf O O O O Hf O O O O O O Hf O O Hf O O Hf O O Hf Hf O O O O O P O P Nd O Nd O O O O P O O P O O O Nd O O Nd O", "tags": "100011000101101101011011100110011111000111001110001001111000010000000100112112122211122211122211212112212121122112112112212212222112221121122211111111111111111111111111", "positions_angstrom": [[1.214, 1.282, 10.638], [8.499, 0.38, 6.484], [6.005, 5.307, 8.077], [9.253, 5.872, 7.019], [6.331, 8.292, 14.988], [6.769, 3.646, 10.129], [2.183, 1.842, 8.265], [8.112, 10.235, 7.927], [0.698, 2.908, 6.345], [6.215, 8.92, 9.22], [9.8, 2.844, 7.192], [9.606, 5.716, 10.594], [1.042, 2.203, 9.333], [5.594, 0.103, 7.458], [2.996, 3.514, 11.724], [8.641, 0.113, 11.168], [1.512, 9.627, 7.934], [6.234, 8.279, 10.675], [10.091, 1.973, 8.528], [9.02, 7.058, 9.946], [4.223, 4.05, 9.519], [7.318, 10.379, 5.472], [6.556, 0.915, 9.837], [2.864, 4.304, 10.306], [6.297, 9.583, 11.749], [7.854, 5.862, 6.187], [1.434, 7.113, 6.17], [8.835, 8.902, 13.114], [2.828, 8.397, 9.882], [1.994, 0.681, 5.904], [9.397, 4.352, 7.558], [9.569, 9.406, 11.771], [1.607, 0.767, 12.134], [1.832, 3.574, 12.836], [9.036, 5.792, 13.226], [2.765, 5.892, 10.526], [5.011, 2.874, 6.269], [5.503, 6.865, 5.969], [4.252, 7.87, 5.977], [7.511, 7.274, 10.648], [5.294, 5.248, 17.907], [0.355, 10.213, 12.465], [9.069, 6.907, 8.283], [4.816, 9.271, 5.261], [9.848, 8.358, 10.551], [1.456, 3.76, 9.664], [7.121, 3.395, 11.721], [2.5, 8.381, 8.325], [2.096, 2.129, 6.661], [8.59, 2.023, 6.462], [3.229, 7.331, 11.04], [5.71, 4.23, 5.688], [5.738, 3.947, 8.953], [9.595, 4.914, 12.026], [8.745, 3.536, 11.8], [7.081, 0.501, 11.308], [0.606, 4.444, 12.332], [1.685, 7.072, 7.79], [0.053, 6.23, 6.051], [9.991, 10.393, 6.178], [1.025, 9.971, 6.404], [6.369, 4.412, 12.659], [6.66, 10.376, 8.64], [6.28, 5.552, 6.476], [3.852, 8.416, 7.444], [5.303, 1.534, 5.387], [3.381, 3.003, 6.235], [5.571, 2.79, 7.814], [1.128, 8.597, 5.575], [3.016, 0.124, 12.448], [5.718, 0.02, 5.835], [2.946, 6.941, 5.484], [10.195, 9.855, 19.051], [8.233, 9.111, 19.168], [6.713, 9.038, 22.746], [1.801, 3.387, 16.788], [7.004, 3.397, 17.467], [6.711, 3.791, 22.747], [9.594, 4.023, 16.415], [8.464, 3.465, 24.558], [8.463, 8.716, 24.559], [4.961, 4.905, 23.041], [8.778, 7.444, 20.085], [1.421, 10.284, 20.956], [10.182, 1.056, 20.276], [10.212, 9.039, 22.742], [1.47, 1.023, 24.506], [8.462, 10.154, 23.032], [1.678, 1.738, 17.818], [3.639, 4.165, 17.43], [9.005, 3.516, 18.153], [10.215, 1.064, 22.551], [4.964, 1.023, 24.505], [3.209, 3.792, 22.748], [10.264, 4.981, 18.758], [10.191, 1.867, 18.228], [4.963, 10.153, 23.033], [3.554, 2.471, 18.453], [1.46, 3.463, 24.566], [1.19, 7.374, 20.266], [3.55, 8.055, 19.61], [6.712, 6.315, 22.556], [3.212, 7.569, 24.137], [8.424, 5.066, 20.99], [3.211, 2.316, 24.133], [3.049, 6.185, 20.335], [10.212, 2.318, 24.134], [2.44, 4.442, 14.073], [1.663, 9.044, 19.4], [1.458, 8.716, 24.56], [1.462, 4.904, 23.04], [10.214, 5.987, 20.474], [8.425, -0.153, 20.897], [3.214, 1.069, 22.545], [8.505, 2.346, 20.08], [3.458, 1.469, 20.393], [4.958, 3.463, 24.561], [6.78, 1.393, 20.494], [6.857, 6.246, 20.374], [10.215, 3.788, 22.746], [8.455, 1.026, 24.503], [1.483, 5.006, 21.003], [1.468, 6.276, 24.509], [1.461, 10.155, 23.032], [4.984, 5.53, 20.787], [3.217, 6.319, 22.553], [3.21, 9.043, 22.751], [10.212, 6.315, 22.556], [8.464, 6.275, 24.511], [5.44, 9.417, 16.991], [4.958, 9.4, 18.986], [6.71, 1.066, 22.547], [4.963, 8.713, 24.559], [6.713, 7.567, 24.138], [2.635, 5.408, 18.575], [2.826, 9.085, 15.412], [10.212, 7.571, 24.135], [5.147, 2.49, 20.546], [4.889, -0.079, 20.81], [6.71, 2.318, 24.131], [8.464, 4.905, 23.038], [4.962, 6.272, 24.515], [6.36, 8.064, 19.612], [10.818, 8.613, 15.356], [2.658, 7.731, 12.451], [3.083, 0.036, 18.795], [1.517, 9.155, 16.148], [2.927, 5.829, 15.991], [3.646, 5.146, 14.801], [0.693, 5.51, 16.7], [1.542, 8.323, 17.45], [6.966, 6.145, 13.926], [7.826, 8.623, 17.151], [1.191, 0.167, 16.463], [7.61, 5.435, 18.57], [7.383, -0.035, 15.584], [6.736, 9.196, 16.166], [4.449, 4.021, 15.48], [4.441, 6.125, 13.988], [6.697, 4.911, 17.409], [1.493, 2.041, 19.912], [7.035, 5.566, 16.107], [6.828, 1.814, 12.189], [9.491, 10.312, 14.679], [1.359, 2.048, 13.18], [4.913, 7.497, 11.202], [4.092, 8.958, 13.543], [6.735, 0.104, 18.958]]}, "notes_on_the_results": {"known_limit": "Where our DFT code holds a lanthanide's 4f shell in the core, it uses pslibrary's PAW files with an added f projector. That projector was set by agreement with VASP, so a repeat in VASP isn't wholly independent. "}, "run_times": ["melt and quench of 2 cells with the learned potential PET-MAD, 64 runs (168 atoms): 2,090 to 5,038 s each on 4 vCPUs (AMD EPYC, Intel Xeon).", "r²SCAN relaxation in our DFT code, 128 runs (168 atoms): 156 to 801 s each on 16 vCPUs (AMD EPYC, Intel Xeon).", "HSE06 single point in our DFT code, 4 runs (168 atoms): 459 to 855 s each on 16 vCPUs (AMD EPYC, Intel Xeon)."]}